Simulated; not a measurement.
{"formula": "Ta3W", "space_group": "Fm-3m", "property": "dilute substitutional solute", "of": {"solute": "P"}, "method": {"name": "r²SCAN supercell, relaxed in a fixed cell and corrected for its strain", "program": "dft", "known_error": "In pure non-magnetic metals, plain r²SCAN missed 22 measured heats of solution by 0.13 eV on average and up to 0.5, 32 changes of volume by 0.6 Å³ and up to 3.8, with transition metals' the worst, and 18 bindings with a vacancy by 0.07 eV and up to 0.2, and all three heats at saturation were 0.3 to 0.7 eV too high; no compound was checked."}, "notes": ["One atom of P took the place of one of Ta or W in a supercell of 64 atoms that repeats every 11.3 Å, and the atoms were relaxed in the fixed cell. Each of three unlike sites was calculated.", "An element's sites are numbered in the order in which the structure lists them.", "The values leave out spin–orbit coupling."], "caution": "The crystal's structure or ground state is in some doubt; see the notes after the results.", "values": {"replaces": "Ta", "site": ["Ta", "4a", 0, 0, 0], "heat_of_solution_from_its_element_eV": -0.59, "chemical_potential_of_the_replaced_atom_for_that_heat_from_its_element_eV": -0.01, "heat_of_solution_at_saturation_eV": 2.05, "change_of_volume_Å3_per_solute_atom": -5.2, "strongest_binding_with_a_neighbouring_vacancy_that_is_not_rare_at_that_chemical_potential_eV": null}, "structure": {"cell": {"a": 6.526}, "sites": [["Ta", "4a", 0, 0, 0], ["Ta", "8c", 0.25, 0.25, 0.25], ["W", "4b", 0.5, 0.5, 0.5]], "relaxed_in": "r²SCAN", "starting_structure": "an ordered model of a disordered alloy, made by putting other elements into a structure from the Materials Project or the Crystallography Open Database and relaxing it with the learned potential PET-OMat"}, "ground_state": {"method": "r²SCAN", "program": "dft", "energy_above_hull_meV_per_atom": 24, "magnetic_order": "none"}, "notes_on_the_results": {"notes": ["Its heat of solution on Ta1 is −0.59 eV, counted from black P (space group Cmce; measured enthalpies usually start from red P or else from white P, which lies higher), so dissolving it gives off heat. By these energies the host lies above a mixture of other phases, and so can't grow in equilibrium. The conditions that those would set stand in for its growth, with a chemical potential, counted from the element at 0 K, of −0.01 eV for Ta. The heat would be −0.44 eV on W and 0.28 eV on Ta2. At saturation the heat on Ta1 is 2.05 eV, with chemical potentials, counted from the elements at 0 K, of −2.64 eV for P and −0.01 eV for Ta, in equilibrium with solid Ta₄W from Alexandria, solid Ta₂W from Alexandria and solid Ta₃P from the Materials Project. That heat depends on how stable solid Ta₄W and solid Ta₂W really are, for which only a predicted structure was used. The higher the heat at saturation, the less dissolves. The host lies 22 meV per atom above its competing phases of other formulas, and is taken as level with them for the chemical potentials, which is a convention: setting them by the host and some of those phases could move a heat by many times that much.", "With the P on Ta1, relaxing moves the nearest atoms: 8 Ta by 0.03 Å inwards; 6 W by under 0.01 Å. The P stays on the site, and as nearest neighbours has 8 Ta at 2.80 Å and 6 W at 3.27 Å. By the cell's stress and the host's bulk modulus, each atom of P would shrink the crystal by 5.2 Å³, or 30% of a mean atom's volume. For the fixed cell's strain, 0.01 eV has been taken off its energy there. This state has no moments, and no run started with one on the solute.", "On W the P would change the volume by −3.6 Å³, and has 14 Ta at 2.82 to 3.25 Å. On Ta2 it would change the volume by −5.6 Å³, and has 10 Ta at 2.78 to 3.25 Å and 4 W at 2.80 Å.", "Its binding energy with a vacancy of W at 3.26 Å is 0.71 eV, so they attract. There the P, which is on Ta1, moves 0.05 Å away from the empty site. With other neighbours it is 0.24 eV for Ta2 at 2.83 Å. Each is counted from the solute and the vacancy in cells of their own, with every cell corrected for its strain. A lone vacancy takes 2.78 eV on Ta1, 3.75 eV on Ta2 and 3.79 eV on W, in the growth for which the heat of solution is given. The vacancies' order may differ at other chemical potentials. No other form of a vacancy was sought, such as one in which another element's atom has moved in or two neighbours have bonded, and that can be much cheaper. No binding was calculated with a vacancy of Ta1, since no other such site lies within 4.5 Å of the P. A kind that takes over 0.3 eV more than the cheapest is rare, and its binding doesn't count, so there is no value.", "No site between the atoms was calculated. Each cell without a vacancy was relaxed again after the P had been pushed 0.3 Å off its place, so that no symmetry could hold it. That gained no more than 0.02 eV. The cells with a vacancy kept their starting symmetry. A lower form may still have been missed. Zero-point motion and the entropy of vibrations are left out.", "The remaining notes are on the crystal's structure and ground state.", "The crystal lies 24 meV per atom above another structure of this formula, one from Alexandria in space group Immm."]}, "run_times": {"this_property": ["Choice of a supercell: 2 s on 16 vCPUs (Intel Xeon).", "r²SCAN single point, 5 runs: from 4 s (4 atoms, 2,000 k-points) to 5.8 min (63 atoms, 3×3×3 k-mesh, spin-polarised) on 4 vCPUs, summing to 8.8 min.", "r²SCAN single point, 14 runs: from 29 s to 2.3 min (both of those: 63 atoms, 5×5×5 k-mesh) on 16 vCPUs (AMD EPYC), summing to 16 min.", "r²SCAN relaxation in a fixed cell, 17 runs (3×3×3 k-mesh): from 22 s (64 atoms, 4 steps) to 7.8 min (64 atoms, 7 steps) on 16 vCPUs, summing to 29 min.", "r²SCAN relaxation in a fixed cell, 2 runs (3×3×3 k-mesh): 1.9 min (64 atoms, 4 steps) and 3.6 min (63 atoms, 5 steps) on 4 vCPUs (Intel Xeon).", "Together these used 13 vCPU-hours.", "Its runs, timed or not, include those on the perfect crystal, but not any shared ones behind its elements' energies and its competing phases."]}}